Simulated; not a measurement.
{"formula": "YScSi2O7", "space_group": "C2", "property": "effective masses", "method": {"name": "r²SCAN without spin–orbit coupling or phonons, as the bare bands' conductivity masses, averaged over each edge's carriers at 300 K", "program": "The DFT code and BoltzTraP2 26.3.1", "known_error": "In our tests against HSE06 with spin–orbit coupling, r²SCAN's mean masses were 8% off for the electrons of 12 semiconductors and 13% off for the holes of nine, which were mostly too light."}, "notes": ["A carrier's mass is the harmonic mean over directions.", "The distance to the next band is the least at one k-point, among the states within 0.1 eV of the edge.", "Coordinates of k are in the reciprocal axes of the conventional cell.", "The remaining notes are on the crystal's structure and ground state.", "The gap in r²SCAN is typically 20 to 30% too narrow, by our tests."], "values": {"electron_mass_mₑ": 2.2, "electron_masses_by_direction_mₑ": {"at 13° from [101]": 1.9, "along b": 2.1, "at 8° from [10−1]": 2.7}, "electron_density_of_states_mass_mₑ": 2.1, "effective_density_of_conduction_states_at_300_K_per_cm3": 7.4e+19, "conduction_bottom_at": "zone-boundary point k = (0, 1, 0)", "distance_to_the_next_conduction_band_eV": 0.36, "hole_mass_mₑ": 2.8, "hole_masses_by_direction_mₑ": {"at 5° from [10−1]": 1.7, "across that direction": 4.2}, "hole_density_of_states_mass_mₑ": 4.1, "effective_density_of_valence_states_at_300_K_per_cm3": 2.1e+20, "valence_top_at": "Γ", "distance_to_the_next_valence_band_eV": 0.12}, "structure": {"cell": {"a": 6.716, "b": 8.68, "c": 4.683, "beta": 101.65}, "sites": [["Y", "2a", 0, 0, 0], ["Sc", "2a", 0, 0.3885, 0], ["Si", "4c", 0.2197, 0.7048, 0.4138], ["O", "2b", 0, 0.7426, 0.5], ["O", "4c", 0.1169, 0.2, 0.2804], ["O", "4c", 0.2144, 0.546, 0.2268], ["O", "4c", 0.2437, 0.3515, 0.7873]], "relaxed_in": "r²SCAN", "starting_structure": "a calculated one from the Materials Project"}, "ground_state": {"method": "r²SCAN", "program": "dft", "energy_above_hull_meV_per_atom": 0, "magnetic_order": "none"}, "run_times": {"this_property": ["r²SCAN single point with band energies, 2 runs (11 atoms, 75 k-points): 17 s (bands at 114 k-points) and 21 s (bands at 132 k-points) on 4 vCPUs (AMD EPYC).", "r²SCAN single point with band energies, 3 runs (11 atoms, 75 k-points): from 12 s (bands at 301 k-points) to 16 s (bands at 320 k-points) on 16 vCPUs (AMD EPYC), summing to 42 s.", "BoltzTraP2, band interpolation and Boltzmann transport (11 atoms, 5 bands, 507 irreducible k-points): 10 s on 4 vCPUs (Intel Xeon).", "Together these used 14 vCPU-minutes."]}}